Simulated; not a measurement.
{"material": "amorphous Ti₀.₇Nb₀.₃O₁.₈₄N₀.₂ on GaN", "family": "amorphous insulators on GaN and silicon carbide", "design": {"channel": "GaN", "host": "Ti", "guest": "Nb", "share": 0.3, "nitrogen": 0.1}, "what": "one cell of amorphous Ti₀.₇Nb₀.₃O₁.₈₄N₀.₂", "formula": "Nb10Ti23N6O62", "method": "Quenched from the melt with the learned potential PET-MAD, which also gave the vibrations, and relaxed with its cell in r²SCAN (our DFT code). The gap with vibrations is from one snapshot, so its difference from the gap at rest is noisy. A gap is at Γ. It passes over one filled level for every 20 anions, and up to as many empty ones that are spread over fewer than ten atoms. The optical permittivity is from r²SCAN in VASP.", "check_against_measurements": {"summary": "Barriers for holes were compared with 18 photoemission values from three groups, mostly of simple oxides on GaN. A change of insulator within one group's values was 0.63 eV off, against 1.03 eV for predicting no change, but among the metal oxides alone it was hardly better than predicting no change. Barriers for electrons failed the same check (1.6 eV off, no better than no change), and oxynitrides, the interface's own dipole and the other properties are unchecked.", "properties": {"barrier for holes": {"bar": "missed, with an error in a change of 0.63 eV, where 0.5 was allowed and predicting no change gives 1.03", "least_change_taken_as_resolved": "0.65 eV"}}, "failed": {"barrier for electrons": "an error in a change of 1.63 eV, against a bar of 0.50 and 1.60 for predicting no change"}}, "known_limit": "Against 12 measured cases on GaN and SiC, ten of this method's conduction edges were within about 0.8 eV, as often high as low. MgO's was about 3 eV too low, and that of an oxide of Al and Ti 1.5 eV too high. So a change in the barrier for electrons between insulators was no better than predicting none.", "caveats": ["By our own rule, a cell is partly crystallised if its cations' strongest Bragg peak is over half a perfect crystal's. Glassy ones have 0.15 to 0.4 of it, and some lie between.", "The hybrid's gaps of these glasses can miss those of real films by about 2 eV either way. Silica's is 9.9 eV against a measured 8.9 (Afanas'ev and Stesmans, 2000), and MgO's barriers on GaN are 2.3 eV for holes and 0.1 for electrons, against a measured 1.2 and 2.8 (Supardan and colleagues, 2019)."], "quench_ps": 14.1, "partly_crystallised": false, "density_g_cm3": 3.553, "optical_permittivity_zz": 4.796, "gap_ev": {"r2scan": 2.832, "hse06": 3.88, "dielectric_dependent_pbe0": 4.276, "dielectric_dependent_pbe0_with_vibrations": 4.187}, "cations": {"Nb": {"anions_around": 5.7, "median_bond_angstrom": 1.961}, "Ti": {"anions_around": 5.391, "median_bond_angstrom": 1.935}}, "largest_force_left_ev_angstrom": 0.03, "structure_from_learned_potential": {"lattice_angstrom": [[11.283, 0.0, 0.0], [0.0, 11.283, 0.0], [0.0, 0.0, 11.283]], "sites_fractional": [["O", 0.0596, 0.785, 0.8378], ["Nb", 0.3195, 0.353, 0.7205], ["Ti", 0.6316, 0.9296, 0.6693], ["O", 0.6652, 0.5202, 0.5822], ["Nb", 0.3053, 0.0442, 0.5935], ["O", 0.9279, 0.5168, 0.2335], ["O", 0.6506, 0.0331, 0.5297], ["Nb", 0.5807, 0.1888, 0.6186], ["O", 0.0211, 0.1877, 0.3325], ["O", 0.1132, 0.3797, 0.2049], ["Ti", 0.8481, 0.7455, 0.0815], ["O", 0.8732, 0.076, 0.9005], ["O", 0.9922, 0.5539, 0.8158], ["O", 0.7036, 0.853, 0.0888], ["O", 0.546, 0.3375, 0.6862], ["Ti", 0.4609, 0.1047, 0.8775], ["O", 0.3702, 0.2209, 0.5889], ["O", 0.1513, 0.2961, 0.5032], ["Ti", 0.8858, 0.1491, 0.7379], ["O", 0.112, 0.6343, 0.3711], ["N", 0.5002, 0.0697, 0.7102], ["Ti", 0.0825, 0.6652, 0.7352], ["N", 0.3915, 0.4423, 0.8438], ["O", 0.9176, 0.2796, 0.8381], ["N", 0.3389, 0.0254, 0.9544], ["O", 0.676, 0.1334, 0.2903], ["O", 0.765, 0.8452, 0.6136], ["O", 0.7506, 0.1251, 0.0623], ["O", 0.559, 0.0221, 0.0086], ["O", 0.5254, 0.2348, 0.9719], ["Ti", 0.58, 0.03, 0.3843], ["Ti", 0.8694, 0.4524, 0.8312], ["Ti", 0.4145, 0.9621, 0.091], ["O", 0.1578, 0.3635, 0.732], ["O", 0.9546, 0.394, 0.4399], ["O", 0.5324, 0.2064, 0.4477], ["O", 0.7169, 0.502, 0.8132], ["Ti", 0.6021, 0.1535, 0.129], ["O", 0.699, 0.4493, 0.2847], ["Ti", 0.6456, 0.2957, 0.3487], ["O", 0.1118, 0.5353, 0.5834], ["O", 0.4253, 0.0053, 0.4343], ["O", 0.3075, 0.8904, 0.6593], ["O", 0.9111, 0.8146, 0.397], ["Ti", 0.3788, 0.3294, 0.4443], ["Nb", 0.7921, 0.4786, 0.1319], ["N", 0.2097, 0.0393, 0.4443], ["O", 0.3478, 0.222, 0.8364], ["Ti", 0.2265, 0.5571, 0.4683], ["Nb", 0.1959, 0.0991, 0.0373], ["O", 0.8551, 0.3084, 0.1837], ["Ti", 0.3985, 0.3412, 0.9694], ["Ti", 0.8897, 0.2198, 0.0062], ["O", 0.7345, 0.311, 0.48], ["Ti", 0.3184, 0.0708, 0.3156], ["O", 0.2465, 0.6682, 0.7394], ["O", 0.5184, 0.6324, 0.2641], ["Ti", 0.2679, 0.3561, 0.2098], ["O", 0.9494, 0.0228, 0.4934], ["O", 0.487, 0.6269, 0.7193], ["N", 0.2532, 0.0114, 0.168], ["O", 0.173, 0.0964, 0.6592], ["O", 0.9739, 0.7496, 0.1771], ["Ti", 0.0494, 0.3776, 0.5978], ["Nb", 0.0727, 0.1381, 0.4813], ["O", 0.0202, 0.7594, 0.6136], ["O", 0.6141, 0.8749, 0.3334], ["Nb", 0.914, 0.8708, 0.5534], ["O", 0.9756, 0.2161, 0.6186], ["Ti", 0.8049, 0.4615, 0.5158], ["Nb", 0.6049, 0.7657, 0.2137], ["O", 0.5761, 0.2981, 0.1812], ["Nb", 0.957, 0.664, 0.3277], ["Ti", 0.5884, 0.4999, 0.7168], ["Ti", 0.9786, 0.3411, 0.2857], ["O", 0.4787, 0.0585, 0.2168], ["O", 0.286, 0.4566, 0.352], ["O", 0.2691, 0.2599, 0.0557], ["O", 0.6294, 0.5104, 0.0826], ["Ti", 0.737, 0.9734, 0.9696], ["O", 0.6766, 0.9372, 0.829], ["O", 0.7539, 0.6768, 0.2115], ["Ti", 0.5357, 0.4795, 0.21], ["O", 0.7322, 0.1672, 0.6982], ["N", 0.3144, 0.2345, 0.3145], ["O", 0.8862, 0.4325, 0.6562], ["O", 0.3934, 0.4353, 0.1211], ["Nb", 0.3746, 0.731, 0.6518], ["O", 0.3376, 0.4446, 0.5695], ["O", 0.8316, 0.3843, 0.9906], ["O", 0.9421, 0.9826, 0.7141], ["O", 0.5059, 0.402, 0.3693], ["O", 0.4688, 0.8143, 0.1193], ["O", 0.5229, 0.8297, 0.6346], ["O", 0.873, 0.8643, 0.9628], ["Ti", 0.9897, 0.9265, 0.8612], ["O", 0.0333, 0.1846, 0.0549], ["O", 0.1066, 0.005, 0.9312], ["O", 0.3288, 0.68, 0.502], ["O", 0.854, 0.5988, 0.445], ["O", 0.847, 0.6021, 0.0154]]}, "structure_after_r2scan": {"lattice_angstrom": [[11.294, 0.084, -0.037], [0.084, 11.449, 0.069], [-0.037, 0.069, 11.229]], "sites_fractional": [["O", 0.0563, 0.7826, 0.8463], ["Nb", 0.3157, 0.3506, 0.7208], ["Ti", 0.6307, 0.9263, 0.6725], ["O", 0.6645, 0.515, 0.5677], ["Nb", 0.3085, 0.0439, 0.599], ["O", 0.926, 0.5163, 0.2313], ["O", 0.6447, 0.0309, 0.5322], ["Nb", 0.5745, 0.1857, 0.6192], ["O", 0.0199, 0.1891, 0.33], ["O", 0.1122, 0.3783, 0.2012], ["Ti", 0.8443, 0.7472, 0.0829], ["O", 0.873, 0.0778, 0.9009], ["O", 0.9899, 0.5535, 0.8137], ["O", 0.7006, 0.8547, 0.0899], ["O", 0.5491, 0.3351, 0.6872], ["Ti", 0.4627, 0.1054, 0.8797], ["O", 0.375, 0.2213, 0.5889], ["O", 0.153, 0.291, 0.5053], ["Ti", 0.8836, 0.1463, 0.737], ["O", 0.1116, 0.6316, 0.3697], ["N", 0.4962, 0.0663, 0.7112], ["Ti", 0.0816, 0.6678, 0.7426], ["N", 0.3758, 0.4403, 0.8456], ["O", 0.9114, 0.2773, 0.8344], ["N", 0.3383, 0.0318, 0.9566], ["O", 0.6746, 0.1332, 0.2909], ["O", 0.7675, 0.8479, 0.6141], ["O", 0.7498, 0.1269, 0.0626], ["O", 0.5587, 0.0242, 0.0099], ["O", 0.5247, 0.2341, 0.9731], ["Ti", 0.5791, 0.0305, 0.383], ["Ti", 0.8709, 0.4496, 0.8248], ["Ti", 0.4142, 0.9671, 0.0958], ["O", 0.153, 0.3582, 0.7351], ["O", 0.9596, 0.393, 0.4366], ["O", 0.5347, 0.21, 0.4479], ["O", 0.7197, 0.5014, 0.8049], ["Ti", 0.6013, 0.1561, 0.1283], ["O", 0.6991, 0.4519, 0.2815], ["Ti", 0.6469, 0.2957, 0.345], ["O", 0.1146, 0.529, 0.583], ["O", 0.4246, 0.0115, 0.4353], ["O", 0.3094, 0.8876, 0.6532], ["O", 0.9135, 0.8097, 0.4], ["Ti", 0.3823, 0.3297, 0.4441], ["Nb", 0.7919, 0.4803, 0.1282], ["N", 0.2084, 0.0455, 0.4483], ["O", 0.3504, 0.223, 0.8362], ["Ti", 0.2267, 0.5549, 0.4693], ["Nb", 0.1956, 0.1013, 0.0374], ["O", 0.8529, 0.3108, 0.1805], ["Ti", 0.3943, 0.3395, 0.9708], ["Ti", 0.888, 0.2228, 0.0042], ["O", 0.7443, 0.3099, 0.4691], ["Ti", 0.3148, 0.0759, 0.3193], ["O", 0.2465, 0.6706, 0.7446], ["O", 0.5204, 0.6344, 0.2612], ["Ti", 0.2682, 0.3583, 0.2099], ["O", 0.9531, 0.0186, 0.4926], ["O", 0.4841, 0.6142, 0.7115], ["N", 0.2527, 0.0156, 0.1704], ["O", 0.1818, 0.0966, 0.6716], ["O", 0.9733, 0.7469, 0.176], ["Ti", 0.0517, 0.3742, 0.5985], ["Nb", 0.0692, 0.1398, 0.4797], ["O", 0.0235, 0.7592, 0.6175], ["O", 0.6124, 0.876, 0.3371], ["Nb", 0.9162, 0.8705, 0.554], ["O", 0.9761, 0.2127, 0.6179], ["Ti", 0.8091, 0.458, 0.5075], ["Nb", 0.6043, 0.7683, 0.2165], ["O", 0.5832, 0.3015, 0.1768], ["Nb", 0.9569, 0.6628, 0.3262], ["Ti", 0.5937, 0.4953, 0.7038], ["Ti", 0.9785, 0.3428, 0.2814], ["O", 0.4773, 0.0641, 0.2176], ["O", 0.2845, 0.4549, 0.3512], ["O", 0.2668, 0.2611, 0.0566], ["O", 0.6294, 0.5145, 0.079], ["Ti", 0.7374, 0.9768, 0.9729], ["O", 0.6795, 0.9412, 0.8309], ["O", 0.754, 0.6808, 0.2156], ["Ti", 0.5375, 0.4829, 0.2076], ["O", 0.7299, 0.1645, 0.6959], ["N", 0.3169, 0.2374, 0.3152], ["O", 0.8885, 0.4282, 0.6504], ["O", 0.3947, 0.4328, 0.1214], ["Nb", 0.373, 0.7274, 0.6543], ["O", 0.339, 0.4411, 0.5686], ["O", 0.838, 0.3903, 0.9866], ["O", 0.9441, 0.9818, 0.7166], ["O", 0.5073, 0.4018, 0.3657], ["O", 0.4683, 0.8204, 0.1221], ["O", 0.5238, 0.8236, 0.6516], ["O", 0.8728, 0.87, 0.9687], ["Ti", 0.9898, 0.9268, 0.866], ["O", 0.0321, 0.1883, 0.0513], ["O", 0.1051, 0.0013, 0.9405], ["O", 0.3264, 0.6772, 0.5049], ["O", 0.8555, 0.5962, 0.4433], ["O", 0.8424, 0.6072, 0.0165]]}, "run_times": ["r²SCAN and HSE06 on the channel's crystal in our DFT code (4 atoms): 11 s on 16 vCPUs (Intel Xeon).", "melt, quench and vibrations of the glass with PET-MAD, 6 runs (101 atoms): 1,855 to 2,249 s each on 4 vCPUs (AMD EPYC).", "r²SCAN relaxation of the glass in our DFT code, 6 runs (101 atoms): 320 to 1,122 s each on 16 vCPUs (Intel Xeon).", "levels of the glass in our DFT code, once with HSE06 and twice with dielectric-dependent PBE0, 6 runs (101 atoms): 328 to 439 s each on 16 vCPUs (Intel Xeon).", "melt and quench of the insulator on the channel with PET-MAD, 10 runs (289 atoms): 892 to 1,860 s each on 16 vCPUs (AMD EPYC, Intel Xeon).", "r²SCAN relaxation of the stack in our DFT code, 10 runs (379 atoms): 463 to 1,381 s each on 16 vCPUs (Intel Xeon)."]}